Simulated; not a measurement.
{"formula": "Ba2Mg2Al15", "space_group": "R-3m", "property": "relaxed structure and formation energy", "method": {"name": "r²SCAN", "program": "dft", "known_error": "On alloys and other crystals with few anions or none in our tests, it missed measured formation enthalpies by 0.05 eV per atom and volumes by 1.5% on average. Its competing phases and elements may have used one too. Put on one zero, their energies agreed within 0.13 meV per atom in nine of ten, but about one magnetic run in fifty ended in another state."}, "notes": ["A learned potential took the relaxation's first steps, and DFT finished it. No distortion of lower symmetry was looked for, except any that an order of spins or orbitals brings, so the crystal may be unstable against one.", "The hull is built from a list of measured and predicted phases of these elements, in the same method. Most of those were relaxed by a learned potential and then loosely by DFT, which in a few left the potential's cell as it was.", "The states at the Fermi level are averaged over about 0.1 eV.", "A label such as Al1 counts that element's sites, in the structure's order.", "The formation energy is relative to bcc Ba, hcp Mg and fcc Al.", "Our list of phases has no other structure of this formula, so none was compared."], "values": {"formation_energy_eV_per_atom": -0.122, "energy_above_hull_meV_per_atom": 29, "cohesive_energy_eV_per_atom": 3.35, "band_gap_eV": 0.0, "states_at_fermi_level_per_eV_per_atom": 0.36, "unenhanced_sommerfeld_coefficient_mJ_per_K2_per_mol_of_atoms": 0.85, "density_g_per_cm3": 3.17, "volume_Å3_per_atom": 20.05, "magnetic_order": "none", "dimensions_of_bonding": 3, "is_polar": false, "nearest_neighbours_Å": {"Al–Al": 2.75, "Mg–Mg": 2.88, "Ba–Mg": 3.43}, "neighbours": {"Ba": "1 Mg at 3.43 Å and 18 Al at 3.44 to 3.75 Å", "Mg": "1 Mg at 2.88 Å, 12 Al (3 at 2.93, 3 at 3.00 and 6 at 3.11 Å) and 1 Ba at 3.43 Å", "Al1": "8 Al (4 at 2.76 and 4 at 2.80 Å), 2 Mg at 2.93 Å and 2 Ba at 3.75 Å [icosahedron]", "Al2": "8 Al at 2.75 to 3.01 Å, 2 Mg at 3.11 Å and 2 Ba at 3.48 Å [distorted icosahedron]", "Al3": "8 Al (4 at 2.80, 2 at 2.92 and 2 at 3.01 Å), 1 Mg at 3.00 Å and 3 Ba (1 at 3.44, 1 at 3.64 and 1 at 3.66 Å) [distorted icosahedron]"}, "lowest_mixture_of_other_formulas": [{"formula": "BaAl4", "space_group": "I4/mmm", "share_of_atoms": 0.526, "formation_energy_eV_per_atom": -0.28, "structure_is_from": "the Materials Project"}, {"formula": "MgAl2", "space_group": "P6_3/mmc", "share_of_atoms": 0.316, "formation_energy_eV_per_atom": -0.012, "structure_is_from": "the Materials Project"}, {"formula": "Al", "share_of_atoms": 0.158}], "energy_above_that_mixture_meV_per_atom": 29}, "structure": {"cell": {"a": 9.65, "c": 14.173}, "sites": [["Ba", "6c", 0, 0, 0.344], ["Mg", "6c", 0, 0, 0.1016], ["Al", "9d", 0.5, 0, 0.5], ["Al", "18f", 0.2851, 0, 0], ["Al", "18h", 0.1661, 0.8339, 0.4874]], "relaxed_in": "r²SCAN", "before_relaxation": {"source": "a calculated one from the Alexandria database", "space_group": "R-3m", "cell": {"a": 9.698, "c": 14.321}, "sites": [["Ba", "6c", 0, 0, 0.3451], ["Mg", "6c", 0, 0, 0.1013], ["Al", "9d", 0.5, 0, 0.5], ["Al", "18f", 0.2856, 0, 0], ["Al", "18h", 0.1661, 0.8339, 0.4871]]}}, "notes_on_the_results": {"notes": ["The relaxed crystal is itself among the listed phases, one from Alexandria.", "No moments survive from a start with parallel spins."]}, "run_times": {"relaxation_and_ground_state": ["The learned potential PET-MAD, first guess at the structure, which DFT may not use (19 atoms): 10 s on 4 vCPUs (AMD EPYC).", "r²SCAN single point, 2 runs (19 atoms): 9 s (108 k-points, light settings) and 14 s (32 k-points, spin-polarised) on 4 vCPUs (AMD EPYC).", "r²SCAN single point, 2 runs (19 atoms): 8 s (256 k-points) and 9 s (108 k-points, spin-polarised, light settings) on 16 vCPUs (AMD EPYC).", "r²SCAN relaxation, 2 runs (19 atoms): 8 s (108 k-points, 4 steps) and 12 s (256 k-points, 5 steps) on 16 vCPUs (AMD EPYC).", "r²SCAN single point with band energies (19 atoms, 112 k-points, bands at 101 k-points): 11 s on 16 vCPUs (AMD EPYC).", "Together these used 15 vCPU-minutes."]}}